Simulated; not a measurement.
{"material": "Fd-3m Bi₂Ru₂O₇(110) on Pm-3m YMg(110)", "family": "joints between two conductors", "design": {"substrate": "YMg", "film": "Bi2Ru2O7", "fit": 1}, "method": "One abrupt interface between two stoichiometric slabs in vacuum, at 0 K, with the film strained to the substrate. Indices are on the axes of each space group's standard setting. Each crystal was relaxed beforehand in r²SCAN+rVV10 in VASP. The learned potential PET-MAD ranked its faces and endings, and with D3 chose the arrangement, and but for magnetic metals and some other magnets set the film's thinning and inner displacements and each slab's far face, which DFT holds as they are. r²SCAN+rVV10 in our DFT code (PAW, 480 eV, dipole correction) relaxed up to 6 Å on each side of the interface, and the same atoms of each slab alone, for up to three pairs of endings. The values are those of the pair with the highest work of separation less the cost of its two cuts, which is the potential's less what the bare slabs gain in DFT.", "check_against_measurements": {"summary": "The works were compared with published values for 30 pairs. The 6 pairs of solid elements, whose values rest on estimated surface energies, were 0.27 J/m² off (root mean square), but the 24 of a metal on a carbide, nitride or boride, mostly measured as liquid drops and then raised by 28% (the median by which the solid metals' calculated surface energies exceed their liquids' measured surface tensions), were 1.3 J/m² too high on average, and their differences hardly beat predicting none (1.15 against 1.26 J/m²). The work functions of 41 faces, nearly all of elements, were 0.31 eV off, and 0.11 eV too low on average. Works between other compounds, and the distance, are unchecked. About a fifth of the library was added after this comparison: most of its magnets, ordered alloys and semimetals, every crystal of over 24 atoms, and those with Pr, Nd or a noble gas.", "properties": {"work of separation": {"bar": "missed, with an error in a change of 1.18 J/m², against a bar of 0.45 and 1.44 for predicting no change", "least_change_taken_as_resolved": "1.45 J/m²"}, "contact potential": {"bar": "missed, with an error in a change of 0.41 eV, against a bar of 0.30 and 0.82 for predicting no change", "least_change_taken_as_resolved": "0.45 eV"}}}, "warnings": ["Nothing tests how far the two crystals would react in time, or whether this interface could be grown. Other faces, endings or oxygen contents can give very different values."], "caution": "Some of these results are doubtful; see the notes after them.", "substrate": {"formula": "YMg", "space_group": "Pm-3m", "lattice_lengths_A": [3.802, 3.802, 3.802], "face": "(110)", "cells_in_the_ending": 1, "outer_planes_before_relaxing": "YMg, YMg at 2.7 Å", "on_the_relaxed_bare_face": "each element's outermost atom lies at a depth of 0.0 Å for Mg and 0.3 Å for Y", "bare_work_function_eV": 3.76}, "film": {"formula": "Bi2Ru2O7", "space_group": "Fd-3m", "lattice_lengths_A": [10.266, 10.266, 10.266], "face": "(110)", "cells_in_the_ending": 1, "outer_planes_before_relaxing": "Bi₂Ru₂O₆, O₄ at 1.5 Å, Bi₂Ru₂ at 1.8 Å, O₄ at 2.2 Å", "on_the_relaxed_bare_face": "each element's outermost atom lies at a depth of 0.0 Å for O, 0.1 Å for Bi and 0.8 Å for Ru", "note": "The lattice lengths are the unstrained crystal's, and the bare levels the strained film's.", "bare_work_function_eV": 5.09}, "fit": "1 cell of Bi₂Ru₂O₇(110) on 4 of YMg(110), with [1-10] along [001], in 81.8 Å² and 128 atoms; the film is strained by +4.8% and +4.8% in the plane and −3.0% along its normal", "values": {"work_of_separation_J_per_m2": 5.37, "shortest_distance_across_A": 1.95, "contact_potential_eV": 1.34}, "standard_errors": {"work_of_separation_J_per_m2": 0.1, "contact_potential_eV": 0.15, "shortest_distance_across_A": 0.02}, "definitions": {"work_of_separation_J_per_m2": "The energy to part the interface into two relaxed slabs, with the film still strained.", "shortest_distance_across_A": "The shortest distance between an atom of the substrate and one of the film.", "contact_potential_eV": "The film's work function less the substrate's, on the bare faces that join.", "standard_errors": "Rough allowances for tied endings, a field in a slab, charge in r²SCAN's bands or a semimetal's gap on the k-mesh. They aren't statistical, and leave out the method's own error."}, "search": ["the learned potential PET-MAD, with D3's dispersion, relaxed 30 placings of 3 pairs of endings, and has a work of separation of 4.75 J/m² for this one", "YMg ends, before relaxing and in one cell of its face, in YMg, YMg at 2.7 Å", "Bi₂Ru₂O₇ ends, before relaxing and in one cell of its face, in Bi₂Ru₂O₆, O₄ at 1.5 Å, Bi₂Ru₂ at 1.8 Å, O₄ at 2.2 Å"], "other_endings": ["in the same DFT with Bi₂Ru₂O₇ ending in O₄, Bi₂Ru₂ at 0.3 Å, O₄ at 0.7 Å, Bi₂Ru₂O₆ at 2.2 Å, which ranks 0.22 J/m² behind: contact potential +1.04 eV and work of separation 5.16 J/m², with a bare work function of 4.80 eV for Bi₂Ru₂O₇ and O–Mg nearest across (its joined cell's furthest atom, of O, moved 3.55 Å; less sure, for a rearranged joined cell, a rearranged bare slab, the start of a reaction or of mixing and a slab that may have changed form)", "another pair of endings ties with the first, in this ranking or in the potential's alone, so its values could have come first"], "bonding": "shortest distance across 1.95 Å (O–Mg, the film's atom first); contacts within 1.17 times their covalent radii and 0.7 Å of both atoms' shortest: O–Mg 12.2 per nm² at 1.95–2.36 Å, O–Y 19.6 per nm² at 2.12–2.38 Å, Ru–Mg 1.2 per nm² at 2.53 Å", "structure": {"cell_A": [[7.605, 0.0, 0.0], [0.0, 10.755, 0.0], [0.0, 0.0, 38.4]], "symbols": "Y Mg Y Mg Y Mg Y Mg Y Mg Y Mg Y Mg Y Mg Y Mg Y Mg Y Mg Y Mg Y Mg Y Mg Y Mg Y Mg Y Mg Y Mg Y Mg Y Mg O O O O Bi Bi Ru Ru O O O O Bi Bi Ru Ru O O O O O O O O O O Bi Bi Ru Ru O O O O Bi Bi Ru Ru O O O O O O O O O O Bi Bi Ru Ru O O O O Bi Bi Ru Ru O O O O O O O O O O Bi Bi Ru Ru O O O O Bi Bi Ru Ru O O O O O O", "substrate_atoms": 40, "positions_from_the_learned_potential_A": [[7.6, 10.74, 6.81], [1.9, 2.68, 6.66], [7.6, 2.69, 9.32], [1.9, 10.75, 9.41], [0.0, 0.0, 12.04], [1.9, 2.69, 12.04], [7.56, 2.67, 14.5], [1.97, 10.73, 14.96], [0.02, 10.75, 17.7], [1.82, 2.79, 17.12], [7.6, 5.37, 6.81], [1.9, 8.06, 6.66], [7.6, 8.06, 9.32], [1.9, 5.38, 9.41], [0.0, 5.38, 12.04], [1.9, 8.07, 12.04], [0.04, 8.1, 14.64], [1.87, 5.36, 14.82], [7.57, 5.52, 17.85], [2.0, 8.08, 17.42], [3.8, 10.74, 6.81], [5.7, 2.68, 6.66], [3.8, 2.69, 9.32], [5.7, 10.75, 9.41], [3.8, 0.0, 12.04], [5.7, 2.69, 12.04], [3.79, 2.71, 14.49], [5.66, 0.02, 14.82], [3.8, 10.7, 17.85], [5.58, 2.66, 17.16], [3.8, 5.37, 6.81], [5.7, 8.06, 6.66], [3.8, 8.06, 9.32], [5.7, 5.38, 9.41], [3.8, 5.38, 12.04], [5.7, 8.07, 12.04], [3.82, 8.05, 14.64], [5.76, 5.43, 14.95], [3.87, 5.46, 17.74], [5.79, 8.14, 17.38], [7.56, 9.68, 31.67], [0.97, 6.78, 31.74], [3.78, 6.47, 31.61], [4.71, 9.41, 31.72], [5.54, 5.05, 31.39], [1.69, 0.34, 31.47], [5.95, 10.75, 31.19], [2.17, 5.39, 31.21], [4.76, 1.31, 30.72], [3.71, 4.03, 30.94], [0.93, 4.1, 30.77], [7.5, 1.36, 30.94], [4.17, 8.11, 30.08], [0.35, 8.05, 30.11], [4.13, 2.62, 29.59], [0.32, 2.8, 29.62], [5.97, 6.69, 30.03], [2.09, 9.68, 29.93], [2.18, 1.78, 29.63], [5.99, 3.63, 29.66], [2.21, 6.27, 29.55], [6.04, 9.79, 29.56], [3.64, 3.9, 28.2], [4.53, 1.31, 28.09], [7.6, 1.33, 28.21], [0.66, 4.09, 28.1], [1.9, 0.1, 27.94], [6.16, 5.65, 27.77], [2.25, 5.39, 27.84], [6.0, 10.66, 27.8], [0.67, 6.68, 27.47], [0.02, 9.52, 27.44], [4.67, 9.38, 27.38], [3.83, 6.64, 27.46], [0.36, 2.83, 26.05], [4.28, 2.56, 26.19], [0.43, 8.08, 26.09], [4.11, 8.1, 26.11], [2.26, 1.63, 26.08], [6.04, 4.11, 26.07], [6.05, 7.25, 26.12], [2.27, 8.69, 26.15], [6.03, 0.82, 26.11], [2.21, 4.79, 26.11], [7.57, 9.39, 24.68], [0.74, 6.75, 24.63], [3.84, 6.69, 24.64], [4.57, 9.38, 24.67], [5.77, 5.43, 24.3], [2.23, 0.29, 24.22], [6.06, 10.69, 24.37], [2.25, 5.36, 24.34], [4.47, 1.33, 24.07], [3.84, 4.1, 24.02], [0.77, 4.0, 24.04], [0.06, 1.33, 24.07], [4.39, 8.44, 22.55], [0.58, 7.78, 22.66], [4.18, 2.72, 22.71], [0.35, 2.71, 22.71], [6.12, 6.82, 22.35], [2.3, 9.54, 22.39], [2.25, 1.89, 22.68], [6.06, 3.52, 22.63], [2.03, 6.09, 22.36], [5.85, 10.06, 22.35], [3.85, 4.19, 21.41], [4.47, 1.55, 21.17], [0.01, 1.26, 21.4], [0.64, 3.9, 21.16], [1.94, 0.14, 20.75], [5.83, 5.2, 20.85], [2.13, 5.14, 20.58], [5.93, 0.31, 20.57], [0.58, 6.18, 19.85], [7.47, 10.0, 19.76], [4.37, 10.02, 19.84], [3.67, 6.2, 19.79], [7.34, 2.63, 19.55], [3.49, 2.83, 19.58], [0.23, 8.07, 19.38], [4.05, 8.1, 19.4], [1.92, 0.75, 16.9], [5.73, 4.66, 16.87], [5.95, 7.15, 19.11], [2.15, 8.99, 19.23], [5.72, 0.94, 18.26], [1.91, 4.52, 18.19]], "relaxed_positions_A": [[7.6, 10.74, 6.81], [1.9, 2.68, 6.66], [7.6, 2.69, 9.32], [1.9, 10.75, 9.41], [0.0, 0.0, 12.04], [1.9, 2.69, 12.04], [7.6, 2.64, 14.75], [1.95, 10.73, 14.87], [-0.24, 10.27, 17.9], [1.78, 2.73, 17.28], [7.6, 5.37, 6.81], [1.9, 8.06, 6.66], [7.6, 8.06, 9.32], [1.9, 5.38, 9.41], [0.0, 5.38, 12.04], [1.9, 8.07, 12.04], [-0.01, 8.11, 14.62], [1.83, 5.45, 15.13], [7.78, 5.33, 18.52], [1.94, 7.94, 17.2], [3.8, 10.74, 6.81], [5.7, 2.68, 6.66], [3.8, 2.69, 9.32], [5.7, 10.75, 9.41], [3.8, 0.0, 12.04], [5.7, 2.69, 12.04], [3.78, 2.75, 14.8], [5.65, -0.05, 14.9], [3.81, 10.26, 17.99], [5.74, 2.26, 17.22], [3.8, 5.37, 6.81], [5.7, 8.06, 6.66], [3.8, 8.06, 9.32], [5.7, 5.38, 9.41], [3.8, 5.38, 12.04], [5.7, 8.07, 12.04], [3.86, 8.02, 14.67], [5.89, 5.38, 15.57], [3.69, 5.29, 18.15], [5.7, 7.71, 18.05], [7.15, 9.12, 31.9], [0.55, 6.21, 31.98], [3.36, 5.9, 31.84], [4.29, 8.84, 31.95], [5.13, 4.48, 31.63], [1.27, -0.22, 31.7], [5.53, 10.18, 31.42], [1.75, 4.83, 31.44], [4.34, 0.74, 30.96], [3.29, 3.47, 31.17], [0.51, 3.54, 31.01], [7.08, 0.8, 31.18], [3.75, 7.55, 30.32], [-0.07, 7.49, 30.35], [3.71, 2.06, 29.82], [-0.09, 2.24, 29.85], [5.55, 6.12, 30.26], [1.67, 9.11, 30.16], [1.76, 1.21, 29.87], [5.57, 3.06, 29.9], [1.79, 5.71, 29.78], [5.62, 9.23, 29.8], [3.22, 3.33, 28.44], [4.11, 0.75, 28.32], [7.18, 0.77, 28.44], [0.25, 3.52, 28.34], [1.48, -0.46, 28.18], [5.74, 5.08, 28.0], [1.83, 4.83, 28.08], [5.58, 10.09, 28.03], [0.25, 6.12, 27.71], [-0.4, 8.95, 27.67], [4.25, 8.82, 27.62], [3.41, 6.08, 27.69], [-0.06, 2.27, 26.28], [3.86, 2.0, 26.42], [0.01, 7.52, 26.33], [3.69, 7.54, 26.34], [1.84, 1.07, 26.32], [5.62, 3.54, 26.3], [5.63, 6.69, 26.35], [1.85, 8.13, 26.39], [5.61, 0.26, 26.34], [1.79, 4.22, 26.34], [7.15, 8.83, 24.91], [0.32, 6.18, 24.86], [3.43, 6.13, 24.87], [4.15, 8.82, 24.9], [5.35, 4.86, 24.54], [1.81, -0.27, 24.45], [5.64, 10.13, 24.61], [1.83, 4.8, 24.57], [4.05, 0.77, 24.3], [3.42, 3.53, 24.25], [0.35, 3.44, 24.27], [-0.35, 0.77, 24.31], [3.93, 7.79, 22.81], [0.11, 7.29, 22.93], [3.77, 2.17, 22.88], [-0.07, 2.15, 22.86], [5.82, 6.19, 22.55], [2.14, 9.17, 22.58], [1.84, 1.34, 22.86], [5.64, 2.97, 22.78], [1.77, 5.72, 22.78], [5.51, 9.34, 22.65], [3.4, 3.58, 21.59], [4.15, 0.81, 21.56], [-0.57, 0.79, 21.53], [0.33, 3.62, 21.54], [2.02, -0.12, 21.01], [5.62, 4.48, 21.14], [1.88, 4.8, 21.06], [5.56, -0.37, 20.9], [0.4, 6.25, 20.46], [6.67, 8.86, 19.43], [3.89, 9.52, 20.05], [3.6, 5.74, 20.26], [7.54, 2.24, 19.49], [3.78, 2.32, 19.34], [1.04, 7.95, 19.57], [3.29, 7.63, 19.88], [1.9, 1.85, 15.55], [5.71, 3.4, 15.62], [5.79, 5.75, 17.67], [1.75, 9.71, 18.34], [5.63, 0.64, 18.93], [1.91, 3.96, 19.0]], "largest_force_eV_per_A": 0.045}, "notes_on_the_results": {"warnings": ["The joined cell has rearranged, moving an atom of O in Bi₂Ru₂O₇ by 3.8 Å, and another search could end elsewhere.", "The crystals have begun to react or mix, and the values include that. These atoms have lost at least half of their shortest bonds to their own crystal, and are bonded to the other: 1 Ru of Bi₂Ru₂O₇ (from O to Y), 2 O of Bi₂Ru₂O₇ (from Bi to Mg) and 2 O of Bi₂Ru₂O₇ (from Ru to Mg).", "In the joined cell, through much of the slab of Bi₂Ru₂O₇, some distances between neighbours have changed by about 0.4 Å beyond any strain, so it may no longer have the structure that is named."]}, "run_times": ["structure search with the learned potential PET-MAD and D3 (128 atoms): 516 s on 16 vCPUs (Intel Xeon).", "r²SCAN+rVV10 relaxation of a slab in our DFT code, 8 runs (40 to 128 atoms): 61 to 2,071 s each on 16 vCPUs (Intel Xeon).", "r²SCAN+rVV10 single point of a slab in our DFT code, 5 runs (40 to 128 atoms): 26 to 370 s each on 16 vCPUs (Intel Xeon)."]}